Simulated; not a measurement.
{"formula": "IrSbTe", "space_group": "P2_13", "property": "point defect", "of": {"defect": "Sb vacancy"}, "method": {"name": "DD-RSH-CAM supercell at one k-point, with the atoms held where r²SCAN left them after a search in PBEsol, and corrected for its size", "program": "VASP 6.6.1, with our DFT code for the band gap and the permittivities, and pydefect 0.10.1 for the correction", "known_error": "This sort of defect wasn't checked systematically, but donors' levels deeper than 0.1 eV were 0.4 eV from measured ones on average, and anion vacancies' 0.2 eV."}, "caution": "Some of these results are doubtful; see the notes after them.", "values": {"host_band_gap_eV": 1.04, "stable_charges": [1, 0, -1], "further_charges_may_be_stable": true, "transition_levels": [{"charges": "+1/0", "above_valence_band_eV": 0.44, "below_conduction_band_eV": 0.6}, {"charges": "0/-1", "above_valence_band_eV": null, "below_conduction_band_eV": null}]}, "structure": {"cell": {"a": 6.448}, "sites": [["Ir", "4a", 0.0021, 0.0021, 0.0021], ["Sb", "4a", 0.6268, 0.6268, 0.6268], ["Te", "4a", 0.3749, 0.3749, 0.3749]], "relaxed_in": "r²SCAN", "starting_structure": "a calculated one from the Materials Project"}, "ground_state": {"method": "r²SCAN", "program": "our DFT code", "energy_above_hull_meV_per_atom": 0, "magnetic_order": "none"}, "notes_on_the_results": {"notes": ["Charges from +3 to −3 were calculated, in a supercell of 48 atoms whose images lie 11.2 Å apart. There, at one mean-value k-point, away from Γ, VASP relaxed 22 defect structures with PBEsol, and then, with r²SCAN, the best at each charge that the defect held. A relaxation stops, often at its first step in the second functional, once it is predicted to gain under 4 meV more in the first or 8 meV in the second, and that gain is counted. One that runs out of steps may have up to 50 meV left. The size correction (after Kumagai and Oba) uses a static permittivity of 23.", "VASP then ran DD-RSH-CAM on six of the defect's structures and on the perfect cell, with the atoms held. Those are the states that were stable in r²SCAN or might become so, and the hybrid hasn't tested any other charge. The valence-band top is the perfect cell's highest level, moved by r²SCAN's step from its k-point to the true top, and the gap of 1.0 eV is DD-RSH-CAM's by our DFT code. These values leave out spin–orbit coupling, which narrows the ground state's gap by 0.03 eV. DD-RSH-CAM's share of exact exchange falls from 100% at short range to 6% at long range, which is the inverse of the crystal's electronic permittivity, and is half way between at 0.4 Å. Where a band edge is made of d levels whose shell isn't full, DD-RSH-CAM's gap can be far too wide: by 1 to 3 eV in the monoxides from MnO to NiO (Liu et al., 2020, J. Phys.: Condens. Matter 32, 015502). In our tests it is 0.7 eV too wide in TiO₂, whose shell is empty, and in LiCoO₂, whose cobalt has no moment, it is 6.5 eV where HSE06 gives 4.2.", "A carrier that is widely spread in r²SCAN isn't shown to be localised in the hybrid. In so small a cell its exchange with itself and the size correction then make its level too deep, so that isn't settled.", "A charge of −2 isn't counted, since its last carriers may belong to the host, and stay near the defect only in so small a cell. But it may be a real state of the defect.", "As the Fermi level rises through the gap, the defect's charge seems to go from +1 to 0, then −1, then −2. (+1/0) lies 0.44 eV above the valence-band top and 0.60 eV below the conduction-band bottom. (0/−1) isn't settled, and came out 0.70 eV above the valence-band top and 0.33 eV below the conduction-band bottom. (−1/−2) isn't settled, and came out 0.82 eV above the valence-band top and 0.22 eV below the conduction-band bottom.", "Counting from the valence-band top, the study from r²SCAN's energies, in HSE06's gap of 1.3 eV, has (+1/0) at 0.61 eV; (0/−1) at 1.04 eV. That puts (+1/0) 0.65 eV and (0/−1) 0.22 eV below HSE06's conduction-band bottom.", "At a charge of +1, its 3 nearest Ir (at first 2.66 Å away) move about 0.15 Å outwards, and its nearest Te (at first 2.81 Å away) moves about 0.35 Å inwards. At a charge of 0, with one unpaired electron and 51% of the atoms' spin on two Ir, its 3 nearest Ir (at first 2.66 Å away) move about 0.1 Å outwards, and its nearest Te (at first 2.81 Å away) moves about 0.3 Å inwards. At a charge of −1, its 3 nearest Ir (at first 2.66 Å away) move about 0.1 Å outwards, and its nearest Te (at first 2.81 Å away) moves about 0.25 Å inwards. At a charge of −2, with one unpaired electron and 71% of the atoms' spin on three Ir, its 3 nearest Ir (at first 2.66 Å away) move about 0.1 Å outwards, and its nearest Te (at first 2.81 Å away) moves about 0.3 Å inwards.", "This method has missed carriers that trap themselves on low-spin Co in its oxides, so it may miss one on Ir here, and a level near a band edge may in truth be deeper. That near the conduction-band bottom, and at so high a charge, (−1/−2) may not lie in the gap at all, given the error of the correction for the cell's size.", "Another form of this crystal is 4 meV per atom lower, so this one may be unstable to a distortion that this supercell can't hold.", "The remaining notes are on the crystal's structure and ground state.", "Without spin–orbit coupling, a narrow gap in r²SCAN of a compound of Sb, Te, Hg or Tl can be too wide as well as too narrow."]}, "run_times": {"this_property": ["Our DFT code, r²SCAN DFPT permittivity and Born charges with their ground state (12 atoms, 5×5×5 k-mesh, further k-points of its own for the field's response): 26 s on 16 vCPUs (AMD EPYC).", "Our DFT code, RPA@r²SCAN dielectric matrix at one q-point with its ground state (12 atoms, 4 k-points, 1,118 empty bands, 150 eV screening cutoff): 27 s on 16 vCPUs (AMD EPYC).", "Our DFT code, DD-RSH-CAM single point (12 atoms, 54 k-points): 61 s on 16 vCPUs (AMD EPYC).", "Our DFT code, DD-RSH-CAM's screened stand-in single point with band energies (12 atoms, 54 k-points, bands at 3 k-points): 1.9 min on 16 vCPUs (AMD EPYC).", "Our DFT code, r²SCAN single point (12 atoms, 32 k-points): 9 s on 4 vCPUs (AMD EPYC).", "Our DFT code, HSE06 single point with band energies (12 atoms, 54 k-points, bands at 3 k-points): 92 s on 16 vCPUs (AMD EPYC).", "Our DFT code, r²SCAN single point with band energies (12 atoms, 5×5×5 k-mesh, bands at 4 k-points): 13 s on 4 vCPUs (AMD EPYC).", "Our DFT code, r²SCAN DFPT Γ-point phonons, permittivity and Born charges with their ground state (12 atoms, 5×5×5 k-mesh, further k-points of its own for the field's response): 53 s on 16 vCPUs (AMD EPYC).", "pydefect, finite-size charge corrections, 31 runs: 2 to 4 s each on 4 vCPUs, summing to 84 s.", "Its runs, timed or not, include those on the perfect crystal, and the semilocal search for the defect's structures."]}}